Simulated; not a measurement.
{"formula": "Sr3Mg4Pd4", "space_group": "Immm", "property": "relaxed structure and formation energy", "method": {"name": "r²SCAN", "program": "dft", "known_error": "On alloys and other crystals with few anions or none in our tests, it missed measured formation enthalpies by 0.05 eV per atom and volumes by 1.5% on average. Its competing phases and elements may have used any of our builds. Put on one zero, their energies agreed within 0.13 meV per atom in nine of ten, but about one magnetic run in fifty ended in another state."}, "notes": ["A learned potential took the relaxation's first steps, and DFT finished it. No distortion of lower symmetry was looked for, except any that an order of spins or orbitals brings, so the crystal may be unstable against one.", "The hull is built from a list of measured and predicted phases of these elements, in the same method. Most of those were relaxed by a learned potential and then loosely by DFT, which in a few left the potential's cell as it was.", "In our tests the cohesive energies of 22 transition metals missed by 0.4 eV per atom on average, and a compound carries its elements' errors in proportion.", "The states at the Fermi level are averaged over about 0.1 eV.", "A label such as Sr1 counts that element's sites, in the structure's order.", "The formation energy is relative to fcc Sr (ferromagnetic in r²SCAN, unlike the real metal; the moments lower that metal by about 8 meV per Sr atom), hcp Mg and fcc Pd (ferromagnetic in r²SCAN, unlike the real metal; the moments lower that metal by about 10 meV per Pd atom).", "Our list of phases has no other structure of this formula, so none was compared."], "values": {"formation_energy_eV_per_atom": -0.532, "energy_above_hull_meV_per_atom": 38, "cohesive_energy_eV_per_atom": 3.13, "band_gap_eV": 0.0, "states_at_fermi_level_per_eV_per_atom": 0.4, "unenhanced_sommerfeld_coefficient_mJ_per_K2_per_mol_of_atoms": 0.95, "density_g_per_cm3": 5.04, "volume_Å3_per_atom": 23.55, "magnetic_order": "none", "dimensions_of_bonding": 3, "is_polar": false, "nearest_neighbours_Å": {"Mg–Pd": 2.77, "Sr–Pd": 3.16}, "neighbours": {"Sr1": "6 Pd (2 at 3.30 and 4 at 3.36 Å) and 8 Mg at 3.74 Å", "Sr2": "6 Pd (4 at 3.16 and 2 at 3.23 Å), 6 Mg (4 at 3.38 and 2 at 3.42 Å) and 1 Sr at 3.53 Å", "Mg": "4 Pd (2 at 2.77, 1 at 2.79 and 1 at 2.87 Å), 3 Mg (1 at 3.06 and 2 at 3.26 Å) and 5 Sr (2 at 3.38, 1 at 3.42 and 2 at 3.74 Å)", "Pd1": "2 Mg at 2.79 Å, 1 Pd at 2.85 Å and 6 Sr (4 at 3.16 and 2 at 3.36 Å)", "Pd2": "6 Mg (4 at 2.77 and 2 at 2.87 Å) and 3 Sr (2 at 3.23 and 1 at 3.30 Å)"}, "lowest_mixture_of_other_formulas": [{"formula": "SrMgPd", "space_group": "Pnma", "share_of_atoms": 0.818, "formation_energy_eV_per_atom": -0.537, "structure_is_by_analogy": true}, {"formula": "MgPd", "space_group": "Pm-3m", "share_of_atoms": 0.182, "formation_energy_eV_per_atom": -0.717, "structure_is_from": "the Materials Project"}], "energy_above_that_mixture_meV_per_atom": 38}, "structure": {"cell": {"a": 4.403, "b": 7.921, "c": 14.859}, "sites": [["Sr", "2a", 0, 0, 0], ["Sr", "4j", 0.5, 0, 0.3812], ["Mg", "8l", 0, 0.3069, 0.3248], ["Pd", "4h", 0, 0.1798, 0.5], ["Pd", "4i", 0, 0, 0.2222]], "relaxed_in": "r²SCAN", "before_relaxation": {"source": "a calculated one from the Alexandria database", "space_group": "Immm", "cell": {"a": 4.38, "b": 8.033, "c": 14.969}, "sites": [["Sr", "2a", 0, 0, 0], ["Sr", "4j", 0.5, 0, 0.3811], ["Mg", "8l", 0, 0.3074, 0.3255], ["Pd", "4h", 0, 0.1834, 0.5], ["Pd", "4i", 0, 0, 0.2222]]}}, "notes_on_the_results": {"notes": ["No lower state came from starting with parallel spins."]}, "run_times": {"relaxation_and_ground_state": ["The learned potential PET-MAD, first guess at the structure, which DFT may not use (11 atoms): 14 s on 4 vCPUs (AMD EPYC).", "r²SCAN single point, 4 runs (11 atoms): from 12 s (135 k-points, light settings) to 22 s (135 k-points, spin-polarised, light settings) on 4 vCPUs (AMD EPYC), summing to 71 s.", "r²SCAN single point (11 atoms, 384 k-points): 11 s on 16 vCPUs (AMD EPYC).", "r²SCAN relaxation (11 atoms, 160 k-points, 4 steps): 9 s on 16 vCPUs (AMD EPYC).", "r²SCAN single point with band energies (11 atoms, 192 k-points, bands at 176 k-points): 16 s on 16 vCPUs (AMD EPYC).", "Together these used 15 vCPU-minutes."]}}